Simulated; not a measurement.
{"formula": "Ca3In2Ga3", "space_group": "Cmcm", "property": "electric field gradients and quadrupole couplings", "method": {"name": "r²SCAN", "program": "dft", "known_error": "In our tests on 74 crystals, 83 quadrupole couplings of various elements lay typically 10% from the measured ones, and within 25% four times in five, though small ones can be far off."}, "notes": ["The gradients are for atoms at rest. Vzz is the tensor's principal value of largest size. A coupling is the size of eQVzz/h, for the isotope's tabulated quadrupole moment Q (Stone, IAEA, INDC(NDS)-0833, 2021). A site's number counts its element's sites in the structure's order.", "Spin–orbit coupling is left out, which can move the gradients at and beside In. In our tests it moved some heavy elements' by next to nothing, and Bi's in Bi₂Se₃ by over half."], "caution": "Some of these results are doubtful; see the notes after them.", "values": {"sites": {"Ca1": {"Vzz_1e21_V_per_m2": 0.91, "asymmetry": 0.12, "isotope": "43Ca", "quadrupole_coupling_size_MHz": 0.902, "highest_NQR_line_MHz": 0.193}, "Ca2": {"Vzz_1e21_V_per_m2": 1.59, "asymmetry": 0.16, "isotope": "43Ca", "quadrupole_coupling_size_MHz": 1.57, "highest_NQR_line_MHz": 0.335}, "In": {"Vzz_1e21_V_per_m2": -4.35, "asymmetry": 1.0, "isotope": "115In", "quadrupole_coupling_size_MHz": 81.2, "highest_NQR_line_MHz": 12.4}, "Ga1": {"Vzz_1e21_V_per_m2": 4.03, "asymmetry": 0.72, "Vzz_axis": "along c", "isotope": "69Ga", "quadrupole_coupling_size_MHz": 16.6, "highest_NQR_line_MHz": 9.02}, "Ga2": {"Vzz_1e21_V_per_m2": 2.24, "asymmetry": 0.49, "Vzz_axis": "at 49° to its shortest bond (to Ga)", "isotope": "69Ga", "quadrupole_coupling_size_MHz": 9.28, "highest_NQR_line_MHz": 4.82}}}, "structure": {"cell": {"a": 4.581, "b": 11.25, "c": 15.256}, "sites": [["Ca", "4c", 0, 0.1352, 0.25], ["Ca", "8f", 0, 0.417, 0.1125], ["In", "8f", 0, 0.2891, 0.5967], ["Ga", "4c", 0, 0.847, 0.25], ["Ga", "8f", 0, 0.1033, 0.0352]], "relaxed_in": "r²SCAN", "starting_structure": "a calculated one from the Alexandria database"}, "ground_state": {"method": "r²SCAN", "program": "dft", "energy_above_hull_meV_per_atom": 42, "magnetic_order": "none"}, "notes_on_the_results": {"notes": ["By Löwdin's projections, Ga1's p orbital along the axis of Vzz holds 0.70 electrons, and the two across it 0.94 each on average; Ga2's p orbital along the axis of Vzz holds 0.75 electrons, and the two across it 0.82 each on average. These counts move charge from anions to cations, so they compare only between sites with like neighbours, and to about 0.03 electron. In our tests such counts followed large changes of a gradient, but not always those of about 10%.", "At Ca1, Ca2 and In, a coarser mesh of k-points may change the gradient by up to a quarter, or by 0.04 × 10²¹ V/m² where it is small.", "Where the asymmetry is near 1, Vzz's sign and axis say little."]}, "run_times": {"this_property": ["r²SCAN single point with electric field gradients, 2 runs (16 atoms): 20 s (288 k-points) and 25 s (480 k-points) on 16 vCPUs (AMD EPYC).", "r²SCAN single point (16 atoms, 288 k-points): 28 s on 16 vCPUs (AMD EPYC).", "Together these used 19 vCPU-minutes."]}}